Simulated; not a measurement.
{"formula": "Tl2Fe3S4", "space_group": "Ibam", "property": "effective masses", "method": {"name": "r²SCAN without spin–orbit coupling or phonons, as the bare bands' conductivity masses, averaged over each edge's carriers at 300 K", "program": "The DFT code and BoltzTraP2 26.3.1", "known_error": "We have no test on magnets or on bands as narrow as its electrons' and holes', whose masses depend strongly on the functional, and whose real carriers often hop as small polarons."}, "notes": ["A carrier's mass is the harmonic mean over directions.", "The distance to the next band is the least at one k-point, among the states within 0.1 eV of the edge.", "The masses are averaged over magnetic domains.", "The moments are held in their order, which a real crystal may have lost at 300 K. Another order, even of nearly the same energy, can halve or double a heavy mass.", "The remaining notes are on the crystal's structure and ground state.", "r²SCAN's large moments can open a gap in a chalcogenide or pnictide of Fe, Co or Ni that is really a metal, as FeSe is, though a real gap may also be over twice as wide.", "r²SCAN can choose the wrong magnetic order, or give one to a crystal that really has none."], "caution": "Some of these results are doubtful; see the notes after them.", "values": {"electron_mass_mₑ": 4.1, "electron_masses_by_direction_mₑ": {"along b": 1.7, "along c": 9.8, "along a": 18}, "electron_density_of_states_mass_mₑ": 3.8, "effective_density_of_conduction_states_at_300_K_per_cm3": 1.9e+20, "distance_to_the_next_conduction_band_of_its_spin_eV": 0.07, "hole_mass_mₑ": 5.9, "hole_masses_by_direction_mₑ": {"along b": 3.7, "along c": 6.5, "along a": 12}, "hole_density_of_states_mass_mₑ": 5.3, "effective_density_of_valence_states_at_300_K_per_cm3": 3e+20, "distance_to_the_next_valence_band_of_its_spin_eV": 0.04}, "structure": {"cell": {"a": 5.397, "b": 10.543, "c": 13.666}, "sites": [["Tl", "8j", 0.237, 0.3759, 0], ["Fe", "4a", 0, 0, 0.25], ["Fe", "8g", 0, 0.2584, 0.25], ["S", "16k", 0.2389, 0.1285, 0.1487]], "relaxed_in": "r²SCAN", "starting_structure": "a measured one from the Crystallography Open Database"}, "ground_state": {"method": "r²SCAN", "program": "dft", "energy_above_hull_meV_per_atom": 0, "magnetic_order": "antiferromagnetic"}, "notes_on_the_results": {"notes": ["HSE06 puts a band edge in another valley, so the masses may differ from these.", "The gap of these bands, 0.40 eV, is well under HSE06's, 1.24, but HSE06 can overstate the gaps of such compounds, so either may be the nearer.", "The real crystal may be a metal, without these band edges.", "The magnetic cell is twice as large as the crystal's primitive cell. That folds the bands, so the next band can be the same one, brought from another wavevector.", "The remaining notes are on the crystal's structure and ground state.", "In its magnetic order, a distortion strains the crystal by up to 0.4% and shifts atoms by up to 0.09 Å, which is averaged out in the structure that is given.", "The ground state's band edges weren't searched for again with spin–orbit coupling, so its gap with that may be too wide."]}, "run_times": {"this_property": ["r²SCAN single point with band energies, 7 runs (36 atoms, 96 k-points, spin-polarised): from 85 s (bands at 42 k-points) to 4.5 min (bands at 160 k-points) on 16 vCPUs (AMD EPYC), summing to 24 min.", "BoltzTraP2, band interpolation and Boltzmann transport (36 atoms, 16 bands, 513 irreducible k-points): 6 s on 4 vCPUs (AMD EPYC).", "Together these used 6.4 vCPU-hours."]}}